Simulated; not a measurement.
{"formula": "Ca2MgAg5", "space_group": "I4/mmm", "property": "relaxed structure and formation energy", "method": {"name": "r²SCAN", "program": "dft", "known_error": "On alloys and other crystals with few anions or none in our tests, it missed measured formation enthalpies by 0.05 eV per atom and volumes by 1.5% on average. Its competing phases and elements may have used any of our builds. Put on one zero, their energies agreed within 0.13 meV per atom in nine of ten, but about one magnetic run in fifty ended in another state."}, "notes": ["A learned potential took the relaxation's first steps, and DFT finished it. No distortion of lower symmetry was looked for, except any that an order of spins or orbitals brings, so the crystal may be unstable against one.", "The hull is built from a list of measured and predicted phases of these elements, in the same method. Most of those were relaxed by a learned potential and then loosely by DFT, which in a few left the potential's cell as it was.", "In our tests the cohesive energies of 22 transition metals missed by 0.4 eV per atom on average, and a compound carries its elements' errors in proportion.", "The states at the Fermi level are averaged over about 0.1 eV.", "A label such as Ag1 counts that element's sites, in the structure's order.", "The formation energy is relative to fcc Ca, hcp Mg and fcc Ag.", "Our list of phases has no other structure of this formula, so none was compared."], "structure": {"cell": {"a": 5.003, "c": 13.536}, "sites": [["Ca", "4e", 0, 0, 0.2568], ["Mg", "2a", 0, 0, 0], ["Ag", "2b", 0, 0, 0.5], ["Ag", "8g", 0, 0.5, 0.1067]], "relaxed_in": "r²SCAN", "before_relaxation": {"source": "a calculated one from the Alexandria database", "space_group": "I4/mmm", "cell": {"a": 5.064, "c": 13.547}, "sites": [["Ca", "4e", 0, 0, 0.2562], ["Mg", "2a", 0, 0, 0], ["Ag", "2b", 0, 0, 0.5], ["Ag", "8g", 0, 0.5, 0.1084]]}}, "values": {"formation_energy_eV_per_atom": -0.184, "energy_above_hull_meV_per_atom": 79, "cohesive_energy_eV_per_atom": 2.71, "band_gap_eV": 0.0, "states_at_fermi_level_per_eV_per_atom": 0.34, "unenhanced_sommerfeld_coefficient_mJ_per_K2_per_mol_of_atoms": 0.8, "density_g_per_cm3": 6.31, "volume_Å3_per_atom": 21.18, "magnetic_order": "none", "dimensions_of_bonding": 3, "is_polar": false, "nearest_neighbours_Å": {"Ag–Ag": 2.89, "Mg–Ag": 2.89, "Ca–Ag": 3.11}, "neighbours": {"Ca": "9 Ag (4 at 3.11, 4 at 3.22 and 1 at 3.29 Å), 1 Mg at 3.48 Å and 4 Ca at 3.54 Å", "Mg": "8 Ag at 2.89 Å and 2 Ca at 3.48 Å", "Ag1": "8 Ag at 2.89 Å and 2 Ca at 3.29 Å", "Ag2": "7 Ag (3 at 2.89 and 4 at 3.54 Å), 2 Mg at 2.89 Å and 4 Ca (2 at 3.11 and 2 at 3.22 Å)"}, "lowest_mixture_of_other_formulas": [{"formula": "CaAg2", "space_group": "Imma", "share_of_atoms": 0.75, "formation_energy_eV_per_atom": -0.28, "structure_is_from": "the Materials Project"}, {"formula": "MgAg", "space_group": "Pm-3m", "share_of_atoms": 0.25, "formation_energy_eV_per_atom": -0.211, "structure_is_from": "the Materials Project"}], "energy_above_that_mixture_meV_per_atom": 79}, "notes_on_the_results": {"notes": ["No lower state came from starting with parallel spins."]}, "run_times": {"relaxation_and_ground_state": ["The learned potential PET-MAD, first guess at the structure, which DFT may not use (8 atoms): 8 s on 4 vCPUs (Intel Xeon).", "r²SCAN single point, 5 runs (8 atoms): from 8 s (200 k-points, light settings) to 12 s (200 k-points, spin-polarised, light settings) on 4 vCPUs (AMD EPYC), summing to 53 s.", "r²SCAN relaxation (8 atoms, 243 k-points, 5 steps): 14 s on 4 vCPUs (AMD EPYC).", "r²SCAN relaxation (8 atoms, 512 k-points, 4 steps): 9 s on 16 vCPUs (AMD EPYC).", "r²SCAN single point with band energies (8 atoms, 256 k-points, bands at 128 k-points): 23 s on 4 vCPUs (AMD EPYC).", "Together these used 8.9 vCPU-minutes."]}}